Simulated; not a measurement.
{"formula": "Cs2TaCl6", "space_group": "Fm-3m", "property": "phonon spectrum", "method": {"name": "harmonic phonons by finite displacements in r²SCAN+rVV10", "program": "Our DFT code for the forces and phonopy 4.13 for the interpolation, with our own scripts for the force constants and sums", "known_error": "In our tests of r²SCAN, 11 of 136 crystals with a measured structure had an imaginary mode, and in 7 crystals whose lowest mode was at 20i to 73i cm⁻¹, VASP's lay within 9 cm⁻¹ of it."}, "notes": ["The force constants are from frozen waves at 4 distinct wavevectors, on a superlattice that is at least 14 Å across.", "Its magnetic state has less symmetry than its space group, as has any distortion that comes with it, which can split modes, and where it makes two kinds of one named point, the softer is listed.", "The LO–TO splitting is from Born charges and ε∞ found by perturbation theory in our DFT code with PBEsol+U, on the crystal as relaxed in PBEsol+U, with a U of 2.5 eV on Ta, so the longitudinal modes and the highest frequency are less sure than the rest.", "The zone's boundary is listed only where a wave doubles the cell.", "The dispersion's lines are in the reciprocal axes of the conventional cell, and run from Γ up to the wave that doubles the primitive cell. A point with * is interpolated, which is least sure for the lowest branches, and can make a real mode imaginary. At ζ = 0 the longitudinal modes have their shift for that direction. The moments make some equivalent directions unlike. Each line is only one of those, and its indices don't say which.", "A negative frequency is an imaginary one.", "The values leave out spin–orbit coupling.", "The remaining notes are on the crystal's structure and ground state.", "Without a U, the gap in r²SCAN+rVV10 of a compound with moments on an open d shell can be several times too narrow.", "The magnetic orders were compared without spin–orbit coupling, which is strong on Ta, and can change which is lowest.", "r²SCAN+rVV10 can choose the wrong magnetic order, or give one to a crystal that really has none."], "caution": "Some of these results are doubtful; see the notes after them.", "values": {"has_imaginary_modes": true, "most_imaginary_frequency_cm-1": -258, "most_imaginary_at": "X", "highest_frequency_cm-1": 341, "optical_frequencies_at_gamma_cm-1": [56, 56, 56, 67, 68, 69, 69, 74, 74, 114, 118, 118, 154, 161, 161, 168, 171, 171, 231, 231, 286, 293, 293, 337], "frequencies_at_zone_boundary_cm-1": {"X": [-258, 39, 40, 48, 50, 56, 57, 59, 68, 68, 73, 90, 93, 118, 122, 123, 154, 161, 164, 166, 172, 173, 270, 287, 293, 297, 323], "L": [27, 28, 41, 47, 54, 62, 65, 68, 68, 79, 83, 86, 115, 120, 125, 152, 159, 166, 167, 169, 170, 219, 219, 277, 284, 319, 327]}, "dispersion_cm-1": {"(ζ, 0, 0)": {"ζ = 0": [0, 0, 0, 56, 56, 56, 67, 68, 69, 74, 74, 76, 114, 118, 120, 156, 161, 168, 171, 171, 171, 231, 231, 288, 293, 315, 337], "ζ = 1/2*": [-86, 16, 29, 30, 54, 56, 57, 66, 69, 69, 72, 84, 86, 117, 121, 122, 155, 163, 167, 167, 172, 176, 280, 288, 298, 301, 333], "ζ = 1": [-258, 39, 40, 48, 50, 56, 57, 59, 68, 68, 73, 90, 93, 118, 122, 123, 154, 161, 164, 166, 172, 173, 270, 287, 293, 297, 323]}, "(ζ, ζ, 0)": {"ζ = 0": [0, 0, 0, 56, 56, 56, 67, 68, 69, 74, 74, 77, 114, 118, 121, 154, 161, 168, 171, 171, 172, 231, 231, 286, 293, 316, 337], "ζ = 1/2*": [-54, -10, 42, 50, 51, 59, 64, 67, 70, 79, 81, 85, 116, 119, 123, 151, 152, 154, 166, 169, 170, 182, 200, 290, 301, 314, 328], "ζ = 1": [-258, 39, 40, 48, 50, 56, 57, 59, 68, 68, 73, 90, 93, 118, 122, 123, 154, 161, 164, 166, 172, 173, 270, 287, 293, 297, 323]}, "(ζ, ζ, ζ)": {"ζ = 0": [0, 0, 0, 56, 56, 56, 67, 68, 69, 74, 74, 77, 114, 118, 121, 155, 161, 168, 171, 171, 172, 231, 231, 287, 293, 316, 337], "ζ = 1/4*": [11, 17, 39, 52, 53, 56, 65, 66, 73, 74, 78, 80, 116, 117, 122, 153, 159, 167, 169, 170, 170, 223, 225, 282, 291, 317, 333], "ζ = 1/2": [27, 28, 41, 47, 54, 62, 65, 68, 68, 79, 83, 86, 115, 120, 125, 152, 159, 166, 167, 169, 170, 219, 219, 277, 284, 319, 327]}}, "density_of_states": {"bin_width_cm-1": 20, "percent_of_modes": [1, 2, 13, 17, 7, 5, 7, 6, 15, 2, 1, 1, 1, 0, 7, 4, 4, 0], "percent_imaginary": 5.1}, "mean_frequency_cm-1": null, "zero_point_energy_meV_per_atom": null, "vibrational_entropy_J_per_K_mol_atoms": null, "isochoric_heat_capacity_J_per_K_mol_atoms": null}, "structure": {"cell": {"a": 10.217}, "sites": [["Cs", "8c", 0.25, 0.25, 0.25], ["Ta", "4a", 0, 0, 0], ["Cl", "24e", 0.2365, 0, 0]], "relaxed_in": "r²SCAN+rVV10", "starting_structure": "a measured one from the Crystallography Open Database"}, "ground_state": {"method": "r²SCAN+rVV10", "program": "our DFT code", "energy_above_hull_meV_per_atom": 0, "magnetic_order": "ferromagnetic"}, "notes_on_the_results": {"notes": ["There are imaginary modes at 1 of the 4 wavevectors that were calculated. The lowest calculated mode is 258i cm⁻¹ at X. It has 100% of its kinetic energy on Cl, and moves the atoms mostly across the wavevector. Cl moves furthest. So the crystal, as calculated, would distort at 0 K.", "The optical frequencies at Γ are without the shift of the longitudinal modes, which takes none above the highest.", "The sums over the modes don't count as values, since they need every mode to be real. With every imaginary mode, which is 5.1% of all, taken as a real one of the same size, the sums over the zone give a mean frequency of 136 cm⁻¹, a zero-point energy of 25.4 meV per atom, and at 298 K an entropy of 41.8 and a heat capacity of 23.8 J/(K·mol of atoms).", "In a magnet with a gap, an imaginary mode of over half the spectrum's highest frequency may mean that the electrons' calculated state is itself unstable, or nearly so, to another order of charges or orbitals. Its size may then be far off, and it needn't show that the real crystal distorts.", "The forces are those of its calculated ferromagnetic order at 0 K.", "The remaining notes are on the crystal's structure and ground state.", "A distortion to a lower symmetry strains the crystal by up to 0.8% and shifts atoms by up to 0.03 Å, which is averaged out in the structure that is given."]}, "run_times": {"this_property": ["Our DFT code, r²SCAN+rVV10 single point, 31 runs (spin-polarised): from 13 s (9 atoms, 6×6×6 k-mesh) to 2.7 min (18 atoms, 108 k-points) on 16 vCPUs (AMD EPYC), summing to 48 min.", "Our DFT code, PBEsol+U single point, 4 runs (9 atoms, spin-polarised): from 6 s (3×3×3 k-mesh, light settings) to 9 s (50 k-points) on 4 vCPUs (AMD EPYC), summing to 30 s.", "Our DFT code, PBEsol+U search for the lowest filling of the orbitals, 2 runs (9 atoms, 2×2×2 k-mesh, spin-polarised, light settings): 3 to 35 s each on 4 vCPUs.", "Our DFT code, PBEsol+U relaxation (9 atoms, 50 k-points, spin-polarised, 6 steps): 17 s on 4 vCPUs (AMD EPYC).", "Our DFT code, PBEsol+U relaxation (9 atoms, 5×5×5 k-mesh, spin-polarised, 2 steps): 8 s on 16 vCPUs (AMD EPYC).", "Our DFT code, PBEsol+U single point with band energies, 3 runs (9 atoms, 5×5×5 k-mesh, spin-polarised): from 14 s (bands at 22 k-points) to 17 s (bands at 33 k-points) on 4 vCPUs (AMD EPYC), summing to 45 s.", "Our DFT code, PBEsol+U DFPT permittivity and Born charges with their ground state (9 atoms, 108 k-points, 144-point k-mesh for the field's response in a reduced basis, 480-point k-mesh for the sum of the electric susceptibility, spin-polarised): 2.5 min on 16 vCPUs (AMD EPYC).", "phonopy, phonon spectrum and thermal properties from given force constants (9 atoms): 3 s on 4 vCPUs (AMD EPYC).", "phonopy, phonon density of states from given force constants (9 atoms): 2 s on 4 vCPUs (AMD EPYC).", "phonopy, phonon dispersion from given force constants (9 atoms): 2 s on 4 vCPUs (AMD EPYC).", "Together these used 14 vCPU-hours."]}}